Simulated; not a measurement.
{"formula": "LuCu2O4", "space_group": "I4_1/a", "property": "infrared spectrum", "method": {"name": "r²SCAN, from the harmonic vibrations at Γ and the Born charges, with those charges from Berry phases, and with the electronic permittivity in HSE06", "program": "dft", "known_error": "In our tests of r²SCAN on 200 measured infrared and Raman lines of 41 crystals, half of the frequencies were within 1.6% and nine in ten within 7%, soft ones worst, but no intensity was compared with a measurement; none of those tests was on a magnet."}, "notes": ["In our tests HSE06's electronic permittivity was 5% below the measured one in MnO, and 7 to 25% below PBEsol+U's in four oxides.", "By symmetry, the optical modes are 3Ag + 4Bg + 4Eg, seen in Raman spectra alone; 6Au + 6Eu, seen in infrared spectra alone; and 6Bu, seen in neither.", "Only a few kinds of bond are examined in naming a mode's motion, so it may also stretch others.", "The magnetic order has less symmetry than the atoms, and the modes are averaged over its domains, so any splitting that it causes is left out.", "The lines are at their harmonic, transverse frequencies. Stability away from Γ wasn't calculated. Intensities are areas, averaged over directions and for a mole of the formula as it's written. A relative one has the largest as 100, and is null where symmetry forbids the line. Brackets give the direction of the field that is absorbed. Only the main shares of the kinetic energy are given.", "The remaining notes are on the crystal's structure and ground state.", "r²SCAN can choose the wrong magnetic order, or give one to a crystal that really has none."], "caution": "The crystal's structure or ground state is in some doubt; see the notes after the results.", "structure": {"origin_choice": 2, "cell": {"a": 5.569, "c": 9.492}, "sites": [["Lu", "4a", 0, 0.25, 0.125], ["Cu", "8d", 0, 0, 0.5], ["O", "16f", 0.1486, 0.0455, 0.3224]], "relaxed_in": "r²SCAN", "starting_structure": "a calculated one from the Materials Project"}, "values": {"infrared_active_lines": 12, "strongest_line_cm-1": 503, "its_intensity_km_per_mol": 1052, "total_intensity_km_per_mol": 3140, "highest_polar_longitudinal_frequency_cm-1": 649, "lines": [{"frequency_cm-1": 139, "symmetry": "Eg", "relative_intensity": null, "raman_active": true, "kinetic_energy": "Lu 99%"}, {"frequency_cm-1": 148, "symmetry": "Au (∥ c)", "relative_intensity": 6, "raman_active": false, "kinetic_energy": "Cu 52%, Lu 40%"}, {"frequency_cm-1": 148, "symmetry": "Bg", "relative_intensity": null, "raman_active": true, "kinetic_energy": "Lu 100%"}, {"frequency_cm-1": 151, "symmetry": "Eu (⊥ c)", "relative_intensity": 9, "raman_active": false, "kinetic_energy": "Cu 57%, Lu 39%"}, {"frequency_cm-1": 181, "symmetry": "Bu", "relative_intensity": null, "raman_active": false, "kinetic_energy": "Cu 89%"}, {"frequency_cm-1": 190, "symmetry": "Au (∥ c)", "relative_intensity": 4, "raman_active": false, "kinetic_energy": "Cu 76%"}, {"frequency_cm-1": 196, "symmetry": "Eu (⊥ c)", "relative_intensity": 7, "raman_active": false, "kinetic_energy": "Cu 80%, O 15%"}, {"frequency_cm-1": 199, "symmetry": "Au (∥ c)", "relative_intensity": 0, "raman_active": false, "kinetic_energy": "Cu 71%, O 27%"}, {"frequency_cm-1": 210, "symmetry": "Bu", "relative_intensity": null, "raman_active": false, "kinetic_energy": "Cu 84%, O 16%"}, {"frequency_cm-1": 256, "symmetry": "Eu (⊥ c)", "relative_intensity": 19, "raman_active": false, "kinetic_energy": "Cu 70%, O 23%"}, {"frequency_cm-1": 306, "symmetry": "Ag", "relative_intensity": null, "raman_active": true, "kinetic_energy": "O 100%"}, {"frequency_cm-1": 317, "symmetry": "Bu", "relative_intensity": null, "raman_active": false, "kinetic_energy": "Cu 89%"}, {"frequency_cm-1": 345, "symmetry": "Eg", "relative_intensity": null, "raman_active": true, "kinetic_energy": "O 100%"}, {"frequency_cm-1": 354, "symmetry": "Bg", "relative_intensity": null, "raman_active": true, "kinetic_energy": "O 100%"}, {"frequency_cm-1": 372, "symmetry": "Eu (⊥ c)", "relative_intensity": 34, "raman_active": false, "kinetic_energy": "O 94%"}, {"frequency_cm-1": 432, "symmetry": "Au (∥ c)", "relative_intensity": 21, "raman_active": false, "kinetic_energy": "O 87%"}, {"frequency_cm-1": 456, "symmetry": "Bu", "relative_intensity": null, "raman_active": false, "kinetic_energy": "O 91%"}, {"frequency_cm-1": 456, "symmetry": "Eg", "relative_intensity": null, "raman_active": true, "kinetic_energy": "O 100%", "motion": "stretches Cu–O"}, {"frequency_cm-1": 481, "symmetry": "Bg", "relative_intensity": null, "raman_active": true, "kinetic_energy": "O 100%", "motion": "stretches Cu–O"}, {"frequency_cm-1": 488, "symmetry": "Ag", "relative_intensity": null, "raman_active": true, "kinetic_energy": "O 100%", "motion": "stretches Cu–O"}, {"frequency_cm-1": 503, "symmetry": "Eu (⊥ c)", "relative_intensity": 100, "raman_active": false, "kinetic_energy": "O 65%, Cu 35%", "motion": "stretches Cu–O"}, {"frequency_cm-1": 516, "symmetry": "Au (∥ c)", "relative_intensity": 33, "raman_active": false, "kinetic_energy": "O 64%, Cu 36%", "motion": "stretches Cu–O"}, {"frequency_cm-1": 530, "symmetry": "Bu", "relative_intensity": null, "raman_active": false, "kinetic_energy": "O 81%, Cu 19%", "motion": "stretches Cu–O"}, {"frequency_cm-1": 537, "symmetry": "Eg", "relative_intensity": null, "raman_active": true, "kinetic_energy": "O 100%", "motion": "stretches Cu–O"}, {"frequency_cm-1": 540, "symmetry": "Ag", "relative_intensity": null, "raman_active": true, "kinetic_energy": "O 100%", "motion": "stretches Cu–O"}, {"frequency_cm-1": 600, "symmetry": "Eu (⊥ c)", "relative_intensity": 30, "raman_active": false, "kinetic_energy": "O 83%, Cu 17%", "motion": "stretches Cu–O"}, {"frequency_cm-1": 600, "symmetry": "Bg", "relative_intensity": null, "raman_active": true, "kinetic_energy": "O 100%", "motion": "stretches Cu–O"}, {"frequency_cm-1": 607, "symmetry": "Au (∥ c)", "relative_intensity": 34, "raman_active": false, "kinetic_energy": "O 81%, Cu 19%", "motion": "stretches Cu–O"}, {"frequency_cm-1": 653, "symmetry": "Bu", "relative_intensity": null, "raman_active": false, "kinetic_energy": "O 90%", "motion": "stretches Cu–O"}]}, "ground_state": {"method": "r²SCAN", "program": "dft", "energy_above_hull_meV_per_atom": 0, "magnetic_order": "antiferromagnetic"}, "notes_on_the_results": {"notes": ["The Born charges, as means over directions and each element's atoms, are 4.04 for Lu, 1.68 for Cu and −1.85 for O. A line's dipole needn't follow from the mean Born charges, since their principal values run from 0.83 to 2.41 for Cu.", "The remaining notes are on the crystal's structure and ground state.", "In its magnetic order, a distortion strains the crystal by up to 1.8% and shifts atoms by up to 0.05 Å, which is averaged out in the structure that is given.", "Without a U, the gap in r²SCAN of a compound with moments on an open d shell can be several times too narrow."]}, "run_times": {"this_property": ["r²SCAN finite-difference Γ-point phonons with their ground state (14 atoms, 245 k-points, spin-polarised): 15 min on 16 vCPUs (AMD EPYC).", "r²SCAN single point with Berry-phase polarisation, 22 runs (14 atoms, 7×7×7 k-mesh, spin-polarised): 25 to 83 s each on 16 vCPUs, summing to 19 min.", "HSE06 single point (14 atoms, 60 k-points, spin-polarised): 56 s on 16 vCPUs (AMD EPYC).", "HSE06 DFPT permittivity and Born charges with their ground state (14 atoms, 60 k-points, further k-points of its own for the field's response, spin-polarised): 7.4 min on 32 vCPUs (AMD EPYC).", "Together these used 13 vCPU-hours."]}}